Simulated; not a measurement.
{"formula": "ZrTi2Nb", "space_group": "P4/mmm", "property": "a calculation that gave no result", "of": {"calculation": "magnetocrystalline anisotropy", "settings": {"functional": "r2SCAN", "self-consistent": false}}, "method": {"name": "magnetocrystalline anisotropy, for the crystal as relaxed in r²SCAN", "program": "dft"}, "notes": ["The remaining notes are on the crystal's structure and ground state.", "r²SCAN can give a metal moments that are too large, or that the real one lacks, and can choose the wrong order."], "structure": {"cell": {"a": 3.378, "c": 6.767}, "sites": [["Zr", "1a", 0, 0, 0], ["Ti", "2h", 0.5, 0.5, 0.2787], ["Nb", "1b", 0, 0, 0.5]], "relaxed_in": "r²SCAN", "starting_structure": "a calculated one from the Alexandria database"}, "ground_state": {"method": "r²SCAN", "program": "dft", "energy_above_hull_meV_per_atom": 39, "magnetic_order": "antiferromagnetic"}, "notes_on_the_results": {"notes": ["The anisotropy is not settled, since the spins' response to spin–orbit coupling could not be solved."]}, "run_times": {"this_calculation": ["r²SCAN single point with force-theorem magnetic anisotropy, stopped by an error (8 atoms, 256 k-points, spin-polarised): 33 s on 16 vCPUs (Intel Xeon)."]}}